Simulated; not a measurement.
{"formula": "Sr2CuFeO3S", "space_group": "P4/nmm", "property": "lattice thermal conductivity", "of": {"temperature_K": 600}, "method": {"name": "the phonons' Boltzmann equation with three-phonon, four-phonon and isotope scattering but none by spins, and wave-like tunnelling between branches, on forces from r²SCAN", "program": "The DFT code, phono3py 4.13 and FourPhonon 1.3, with our own scripts for the force constants", "known_error": "In our tests near 300 K, some in PBEsol, crystals that were too anharmonic for this method or had imaginary modes came out at 0.3 to 4 times the measured value."}, "notes": ["The crystal is taken as perfectly ordered, and any mixing of its elements on one kind of site, as in a solid solution, would usually lower the conductivity, and greatly if their masses differ widely.", "An element's sites are numbered in the order in which the structure lists them.", "Wavevectors q are in the reciprocal axes of the conventional cell.", "The remaining notes are on the crystal's structure and ground state.", "r²SCAN can choose the wrong magnetic order, or give one to a crystal that really has none."], "caution": "Some of these results are doubtful; see the notes after them.", "structure": {"origin_choice": 2, "cell": {"a": 3.883, "c": 15.69}, "sites": [["Sr", "2c", 0.25, 0.25, 0.1842], ["Sr", "2c", 0.25, 0.25, 0.4118], ["Cu", "2a", 0.75, 0.25, 0], ["Fe", "2c", 0.25, 0.25, 0.6897], ["O", "2c", 0.25, 0.25, 0.5687], ["O", "4f", 0.75, 0.25, 0.2884], ["S", "2c", 0.25, 0.25, 0.9102]], "relaxed_in": "r²SCAN", "starting_structure": "a calculated one from the Materials Project"}, "values": {"conductivity_W_per_m_K": null}, "ground_state": {"method": "r²SCAN", "program": "dft", "energy_above_hull_meV_per_atom": 0, "magnetic_order": "antiferromagnetic"}, "notes_on_the_results": {"notes": ["The conductivity isn't settled, since at 600 K the calculated widths of its phonons are on average 13.8% of their frequencies, and we trust this perturbation theory only up to 8%. Without four-phonon scattering, whose calculated rates are unsure once they are so high, the mean width would be 7.0%. The fitted force constants give no imaginary phonon.", "The solution itself came to 1.37 W/(m K), as a mean over directions. That and the figures below may be far off, and count as no values. In our tests, crystals that were too anharmonic mostly came out at 0.4 to 0.9 times their measured conductivities, but CuI at 4 times. The force constants were fitted to the forces in 34 randomly displaced supercells, with Born charges found by perturbation theory with PBEsol+U, on the crystal as relaxed in that, with a U of 3.5 eV on Fe.", "By direction, the solution came to 1.62 W/(m K) in the plane of a and b, and 0.86 along c.", "The forces are those of the antiferromagnetic state that was calculated, at 0 K. Its spins then have less symmetry than the crystal, so the fit averages the force constants over their domains, and misses the harmonic forces by 0.8%. Heat that the spins carry is left out, and so is their scattering of phonons. That scattering would lower the lattice's part, above all where the spins are disordered. In our test at 300 K, MnF₂, MnO and MnTe, and NiO and Fe₂O₃ with a U, came out at 0.7 to 1.4 times their measured conductivities, but Cr₂O₃ at 3.4 times.", "The heat capacity is 2.70 MJ/(m³ K). In displacements as large as classical thermal motion's, the cubic forces are 25% of the harmonic ones. The strongest bonds set that figure, which says little of a loosely held atom. Over all the modes, most of which carry little heat, the phonons' widths are on average 13.8% of their frequencies, and would be 7.0% without four-phonon scattering. Four-phonon collisions make 24% of the scattering of those that carry the heat.", "Half of the heat is carried by phonons below 102 cm⁻¹, and nine tenths below 434, in a spectrum that reaches 666. Half is carried by free paths of over 1.5 nm, in modes that hold 2.9% of the heat capacity. Half is carried by phonons that are faster than 2.6 km/s, and half by those that live longer than 0.86 ps. These medians follow whichever modes still carry the heat, so more scattering can raise them.", "By frequency, in steps of 50 cm⁻¹ from zero, the shares of the heat are 37, 12, 11, 4, 4, 6, 7, 6, 5 and 5%, with 3% above 500. By branch, counted from the lowest at each wavevector, the first 6 carry 15, 14, 11, 2, 3 and 0%, and the other 42 together 54%.", "These are the 8 modes with the largest shares of the heat on this mesh of 507 wavevectors, each with its number of equivalent wavevectors, its frequency, speed and lifetime, and their joint share: branch 3 at q = (0, 0, 1/3), ×2, 36 cm⁻¹, 4.9 km/s, 12 ps, 4.5%; branch 1 at q = (1/13, 0, 1/3), ×8, 29 cm⁻¹, 2.6 km/s, 12 ps, 4.0%; branch 3 at q = (1/13, 0, 0), ×4, 38 cm⁻¹, 5.4 km/s, 4.9 ps, 3.7%; branch 1 at q = (1/13, 0, 0), ×4, 22 cm⁻¹, 3.3 km/s, 13 ps, 3.6%; branch 2 at q = (1/13, 0, 0), ×4, 24 cm⁻¹, 3.3 km/s, 12 ps, 3.3%; branch 2 at q = (1/13, 0, 1/3), ×8, 32 cm⁻¹, 3.0 km/s, 5.4 ps, 2.3%; branch 2 at q = (1/13, 1/13, 0), ×4, 31 cm⁻¹, 3.2 km/s, 8.4 ps, 2.0%; branch 2 at q = (1/13, 1/13, 1/3), ×8, 35 cm⁻¹, 2.8 km/s, 6.0 ps, 1.9%. The modes nearest Γ also stand for the longer waves that the mesh misses, so their shares, and those of the lowest frequencies, depend on the mesh. The four-phonon rates are sampled at random, so the lifetime and share of a mode that is scattered mostly that way can be far off.", "It would be 36% higher without four-phonon scattering, the same with one isotope of each element, and the same by relaxation times, which treat every collision as resisting the flow. Tunnelling between modes gives 31% of it, or 0.42 W/(m K), which is left out of the shares of the heat above. Our own correction for the longest sound waves, which phono3py's mesh samples poorly, gives 9% of the conductivity. In grains of 100 nm, whose walls scatter every phonon, it is 1.26 W/(m K), or 92% as much. Of the heat in those grains, tunnelling aside, half is carried below 123 cm⁻¹ and nine tenths below 443, and the lowest three branches carry 34%. With the bulk crystal's tunnelling, the conductivity within such a grain is 1.53 W/(m K) along a, 1.53 along b and 0.72 along c. Tunnelling isn't calculated again for the mean values without four-phonon scattering, with one isotope of each element and in grains, but is held at 0.42 W/(m K).", "By the fitted force constants, the lowest optical mode at Γ is 59 cm⁻¹, moving the atoms mostly perpendicular to c, with 66% of its kinetic energy on Cu and 20% on Sr (20% on Sr2); and the lowest mode of the waves that double the cell, at Z, is 33 cm⁻¹, moving the atoms mostly perpendicular to c, with 60% of its kinetic energy on Sr (39% on Sr2 and 21% on Sr1), 20% on Fe and 17% on O (10% on O2). Under 40 cm⁻¹ the fit can be off by tens of cm⁻¹, and can hide a weak instability.", "At 600 K its phonons are strongly damped. Heat then also shifts their frequencies, which is left out, and can change the value by a third or more.", "A separate calculation of its harmonic spectrum, by frozen waves, found no imaginary mode at its own wavevectors.", "The remaining notes are on the crystal's structure and ground state.", "Without a U, the gap in r²SCAN of a compound with moments on an open d shell can be several times too narrow."]}, "run_times": {"this_property": ["Drawing of randomly displaced supercells: 1 s on 4 vCPUs (AMD EPYC).", "r²SCAN single point, 38 runs (spin-polarised): from 69 s (96 atoms, 6 k-points) to 4.1 min (160 atoms, 2×2×2 k-mesh) on 16 vCPUs, summing to 78 min.", "PBEsol+U single point (32 atoms, 18 k-points, spin-polarised): 28 s on 4 vCPUs (AMD EPYC).", "PBEsol+U single point (32 atoms, 100 k-points, spin-polarised): 29 s on 16 vCPUs (AMD EPYC).", "PBEsol+U relaxation (32 atoms, 36 k-points, spin-polarised, 6 steps): 37 s on 16 vCPUs (AMD EPYC).", "PBEsol+U single point with band energies, 2 runs (32 atoms, 100 k-points, spin-polarised): 36 s (bands at 8 k-points) and 46 s (bands at 38 k-points) on 16 vCPUs (AMD EPYC).", "PBEsol+U DFPT permittivity and Born charges with their ground state (32 atoms, 50 k-points, 144-point k-mesh for the field's response in a reduced basis, spin-polarised): 16 min on 32 vCPUs (AMD EPYC).", "phono3py and FourPhonon, phonon Boltzmann transport with three-phonon scattering and randomly sampled four-phonon processes, after a fit of force constants to given forces (16 atoms, 507 three-phonon q-points): 3.8 min on 16 vCPUs (AMD EPYC).", "Together these used 31 vCPU-hours."]}}